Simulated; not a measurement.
{"formula": "BaSr7Cu3Co5O24", "space_group": "Cm", "property": "magnetic ground state among collinear orders", "method": {"name": "r²SCAN+U (U = 2.3 eV on Co)", "program": "dft", "known_error": "On oxides and halides with a U in our tests, it told rightly whether a magnet has a net moment or is an antiferromagnet in 158 of 184, missed measured ordered moments by 0.3 μB on average, and gave an order to 10 of 11 that really have none. Its competing phases and elements may have used any of our builds. Put on one zero, their energies agreed within 0.13 meV per atom in nine of ten, but about one magnetic run in fifty ended in another state."}, "notes": ["The moments are spins alone, and a site's is that within a sphere whose radius is about 0.4 of its atom's shortest bond.", "A label such as Cu1 counts that element's sites, in the structure's order.", "Moments that are too large can reverse the polarisation's sign, as they do in iron.", "r²SCAN binds monovalent Cu in oxides too weakly against divalent Cu and the metal, by about 0.1 eV for each Cu atom in our test against measurement. So it makes Cu₂O unstable against CuO and Cu, though the real one is stable."], "caution": "Some of these results are doubtful; see the notes after them.", "values": {"magnetic_order": "ferromagnetic", "kind_of_order_is_decided_in_this_method": false, "net_moment_μB_per_formula_unit": 15.36, "magnetisation_T": 0.39, "site_moments_μB": {"Cu1": 0.1, "Cu2": -0.22, "Co1": 2.23, "Co2": 2.22, "Co3": 2.44, "Co4": 2.46, "O1": 0.08, "O2": 0.07, "O3": 0.2, "O4": 0.21, "O6": 0.12, "O7": 0.05, "O8": 0.15, "O9": 0.15, "O11": 0.05, "O12": 0.12, "O13": 0.15, "O14": 0.16}, "spin_polarisation_at_fermi_level_percent": -45, "list_of_orders": [{"order": "parallel spins", "energy_meV_per_magnetic_atom": 0}, {"order": "spins opposed in none of the Co2–Co3 pairs at 3.81 Å, all at 3.84 Å, none of the Co3–Co4 pairs at 3.85 Å and none of the Co1–Co4 pairs at 3.88 Å", "energy_meV_per_magnetic_atom": 1.0}, {"order": "spins opposed in all of the Co2–Co3 pairs at 3.81 Å, none at 3.84 Å, none of the Co3–Co4 pairs at 3.85 Å and none of the Co1–Co4 pairs at 3.88 Å", "energy_meV_per_magnetic_atom": 3.4}, {"order": "spins opposed in all of the Co2–Co3 pairs at 3.81 Å, all at 3.84 Å, all of the Co3–Co4 pairs at 3.85 Å and all of the Co1–Co4 pairs at 3.88 Å", "energy_meV_per_magnetic_atom": 162}]}, "structure": {"cell": {"a": 10.92, "b": 10.944, "c": 7.651, "beta": 90.02}, "sites": [["Ba", "2a", 0.0002, 0, 0.002], ["Sr", "2a", 0.0009, 0, 0.4945], ["Sr", "2a", 0.4966, 0, 0.4935], ["Sr", "2a", 0.4974, 0, 1.0035], ["Sr", "4b", 0.2491, 0.2485, 1.004], ["Sr", "4b", 0.2489, 0.2486, 0.4948], ["Cu", "2a", 0.2494, 0, 0.249], ["Cu", "4b", 0.4987, 0.2496, 0.2494], ["Co", "2a", 0.2495, 0, 0.7475], ["Co", "2a", 0.7477, 0, 0.2494], ["Co", "2a", 0.7479, 0, 0.7469], ["Co", "4b", 0.4988, 0.2486, 0.7476], ["O", "2a", 0.2487, 0, 0.4971], ["O", "2a", 0.2567, 0, 0.9999], ["O", "2a", 0.7463, 0, 0.0157], ["O", "2a", 0.747, 0, 0.4829], ["O", "4b", 0.121, 0.3736, 0.2491], ["O", "4b", 0.1302, 0.123, 0.7462], ["O", "4b", 0.1261, 0.1286, 0.2536], ["O", "4b", 0.1285, 0.3795, 0.7485], ["O", "4b", 0.3667, 0.3774, 0.7442], ["O", "4b", 0.3723, 0.3698, 0.255], ["O", "4b", 0.3752, 0.1249, 0.2509], ["O", "4b", 0.3707, 0.1208, 0.746], ["O", "4b", 0.4982, 0.246, 0.9854], ["O", "4b", 0.4997, 0.2495, 0.5112]], "relaxed_in": "r²SCAN+U (U = 2.3 eV on Co)", "starting_structure": "a calculated one from the Materials Project"}, "ground_state": {"method": "r²SCAN+U", "program": "dft", "energy_above_hull_meV_per_atom": 108}, "notes_on_the_results": {"notes": ["By their coarse meshes of k-points, the list's energies can be several meV off.", "The polarisation is averaged over about 0.1 eV, and is negative since it favours the minority spin.", "The magnetic order is undecided, since the lowest states are too close to rank with confidence. One of them has opposed spins and no net moment, and the values are for another. The pairs that O bridges at over 140° are Co–O–Co at 3.81 to 3.88 Å (178 to 179°), all parallel; and Co–O–Cu at 3.81 to 3.88 Å (176 to 180°), all opposed.", "No state is clearly lower than this one, of those found from 49 collinear starts. The list's distances and energies, per Co, are from rougher runs with fewer k-points, on the structure relaxed from parallel spins. With the two compared states relaxed and with the full k-points, the best other state lies 0.4 meV per Co lower. That is so slight that parallel spins are shown by convention. The list leaves out further states, from +37 up.", "The electrons with a U may settle in several states, and this is the lowest that a search found in this cell.", "The crystal comes out as a metal with its U, which suits insulators: a U favours moments, and an order of charges or orbitals that would open a gap can be missed."]}}